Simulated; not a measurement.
{"formula": "Ti6WIn", "space_group": "R-3m", "property": "altermagnetism and spin splitting", "method": {"name": "r²SCAN", "program": "dft", "known_error": "Its classing of a given order agreed with a second analysis for all 137 antiferromagnets in our tests, so it is as sure as the calculated order and structure."}, "notes": ["The values leave out spin–orbit coupling.", "The remaining notes are on the crystal's structure and ground state.", "r²SCAN can give a metal moments that are too large, or that the real one lacks, and can choose the wrong order."], "values": {"is_altermagnet": false, "largest_spin_moment_within_a_sphere_μB": 1.25}, "structure": {"cell": {"a": 4.651, "c": 22.636}, "sites": [["Ti", "6c", 0, 0, 0.1165], ["Ti", "6c", 0, 0, 0.2485], ["Ti", "6c", 0, 0, 0.3674], ["W", "3a", 0, 0, 0], ["In", "3b", 0, 0, 0.5]], "relaxed_in": "r²SCAN", "starting_structure": "a calculated one from the Alexandria database"}, "ground_state": {"method": "r²SCAN", "program": "dft", "energy_above_hull_meV_per_atom": 14, "magnetic_order": "antiferromagnetic"}, "notes_on_the_results": {"notes": ["In the calculated order, spins are parallel out to 4.65 Å, and opposed in all of the Ti2–Ti2 pairs at 4.69 Å and in all of the Ti1–Ti1 pairs at 5.27 Å. That leaves out the Ti atoms with smaller moments. An element's sites are numbered as they come in the structure. The real crystal's pattern can be another.", "It isn't an altermagnet, since a translation takes one spin's atoms to the other's, which makes the two spins' bands the same at every k-point. None of the orders that were searched is one."]}}